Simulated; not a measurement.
{"formula": "InMoO4F", "space_group": "C2/m", "property": "phonon spectrum", "method": {"name": "harmonic phonons by finite displacements in r²SCAN", "program": "Our DFT code for the forces and phonopy 4.13 for the interpolation, with our own scripts for the force constants and sums", "known_error": "In our tests of r²SCAN, 11 of 136 crystals with a measured structure had an imaginary mode, and in 7 crystals whose lowest mode was at 20i to 73i cm⁻¹, VASP's lay within 9 cm⁻¹ of it."}, "notes": ["The LO–TO splitting is from Born charges and ε∞ found by perturbation theory in our DFT code with r²SCAN.", "The optical frequencies at Γ are without the shift of the longitudinal modes.", "The zone's boundary is listed only where a wave doubles the cell.", "A negative frequency is an imaginary one.", "Wavevectors q are in the reciprocal axes of the conventional cell.", "The remaining notes are on the crystal's structure and ground state.", "In a wide-gap oxide of Ti, V, Nb, Ta, Mo or W, the gap in r²SCAN is typically 0 to 15% below the measured edge of absorption, by our tests."], "caution": "Some of these results are doubtful; see the notes after them.", "structure": {"cell": {"a": 9.12, "b": 7.111, "c": 8.346, "beta": 118.08}, "sites": [["In", "4i", 0.1782, 0, 0.1925], ["Mo", "4i", 0.3617, 0, 0.7035], ["O", "4i", 0.2234, 0, 0.468], ["O", "4i", 0.4331, 0, 0.2636], ["O", "8j", 0.1721, 0.2986, 0.1957], ["F", "4i", 0.0833, 0, 0.9089]], "relaxed_in": "r²SCAN", "starting_structure": "a calculated one from the Alexandria database"}, "values": {"has_imaginary_modes": null, "highest_frequency_cm-1": 1008, "optical_frequencies_at_gamma_cm-1": [10, 49, 58, 68, 95, 96, 122, 140, 153, 163, 171, 182, 184, 190, 227, 284, 286, 299, 310, 313, 314, 323, 335, 342, 345, 351, 357, 378, 380, 419, 436, 839, 841, 853, 871, 876, 921, 985, 993], "highest_longitudinal_frequency_at_gamma_cm-1": 1008, "frequencies_at_zone_boundary_cm-1": {"q = (0, 0, 1/2)": [1, 23, 38, 43, 70, 70, 81, 92, 95, 102, 129, 140, 168, 168, 187, 199, 204, 228, 276, 297, 302, 306, 306, 318, 327, 335, 338, 341, 346, 356, 382, 398, 435, 463, 839, 842, 855, 869, 878, 977, 992, 997], "q = (1, 0, 1/2)": [35, 38, 46, 74, 84, 87, 99, 102, 134, 145, 153, 160, 161, 163, 187, 194, 204, 224, 282, 284, 289, 291, 296, 302, 319, 335, 340, 347, 365, 372, 380, 384, 423, 431, 838, 853, 869, 881, 954, 959, 979, 981], "q = (1/2, 1/2, 1/2)": [36, 51, 51, 79, 98, 105, 108, 116, 126, 130, 140, 156, 170, 176, 176, 183, 221, 229, 243, 262, 290, 291, 298, 308, 322, 324, 335, 349, 370, 381, 394, 406, 412, 433, 825, 836, 857, 863, 953, 964, 988, 998], "q = (1/2, 1/2, 0)": [45, 53, 72, 86, 89, 100, 104, 117, 122, 132, 136, 155, 171, 172, 188, 196, 215, 219, 252, 254, 283, 298, 304, 312, 315, 316, 343, 362, 364, 365, 393, 403, 419, 433, 833, 844, 854, 859, 937, 972, 989, 1001], "q = (1, 0, 0)": [54, 59, 64, 71, 74, 84, 87, 126, 129, 129, 151, 159, 163, 164, 169, 188, 198, 249, 273, 285, 286, 289, 305, 305, 315, 333, 345, 346, 358, 371, 376, 401, 424, 431, 837, 854, 866, 885, 953, 960, 979, 983]}, "dispersion_cm-1": {"(ζ, 0, 0)": {"ζ = 0": [0, 0, 0, 10, 49, 58, 68, 95, 96, 122, 140, 153, 163, 182, 184, 185, 202, 227, 286, 288, 299, 310, 313, 314, 323, 335, 342, 349, 354, 357, 378, 380, 436, 446, 839, 853, 871, 876, 881, 957, 993, 1007], "ζ = 1/6*": [-8, 13, 23, 25, 51, 61, 76, 95, 95, 120, 142, 153, 163, 175, 185, 187, 207, 224, 285, 287, 298, 309, 312, 314, 321, 335, 342, 352, 353, 358, 376, 383, 435, 445, 839, 853, 869, 877, 885, 958, 993, 1006], "ζ = 1/2*": [20, 49, 50, 65, 71, 74, 87, 104, 105, 113, 143, 154, 163, 164, 188, 191, 203, 229, 280, 284, 295, 305, 307, 308, 317, 339, 343, 351, 357, 365, 371, 394, 431, 435, 837, 855, 865, 882, 911, 961, 986, 999], "ζ = 1": [54, 59, 64, 71, 74, 84, 87, 126, 129, 129, 151, 159, 163, 164, 169, 188, 198, 249, 273, 285, 286, 289, 305, 305, 315, 333, 345, 346, 358, 371, 376, 401, 424, 431, 837, 854, 866, 885, 953, 960, 979, 983]}, "(0, ζ, 0)": {"ζ = 0": [0, 0, 0, 10, 49, 58, 68, 95, 96, 122, 140, 153, 171, 177, 182, 190, 205, 227, 284, 291, 299, 310, 313, 320, 335, 342, 345, 349, 351, 357, 378, 380, 419, 436, 839, 841, 853, 871, 921, 985, 986, 993], "ζ = 1/12*": [-12, 9, 26, 29, 52, 58, 71, 97, 98, 123, 139, 154, 171, 174, 182, 191, 206, 227, 284, 291, 295, 310, 313, 319, 334, 340, 344, 347, 352, 363, 379, 381, 419, 436, 839, 841, 853, 869, 923, 985, 985, 994], "ζ = 1/2*": [45, 50, 70, 77, 90, 102, 104, 120, 128, 135, 149, 149, 167, 172, 176, 196, 215, 234, 242, 264, 282, 297, 302, 309, 315, 325, 344, 349, 360, 372, 401, 403, 410, 435, 828, 845, 858, 862, 947, 974, 984, 993], "ζ = 1": [54, 59, 64, 71, 74, 84, 87, 126, 129, 129, 151, 159, 163, 164, 169, 188, 198, 249, 273, 285, 286, 289, 305, 305, 315, 333, 345, 346, 358, 371, 376, 401, 424, 431, 837, 854, 866, 885, 953, 960, 979, 983]}, "(0, 0, ζ)": {"ζ = 0": [0, 0, 0, 10, 49, 58, 68, 95, 96, 125, 140, 153, 163, 182, 184, 184, 196, 227, 286, 289, 299, 310, 313, 314, 323, 335, 342, 345, 354, 357, 378, 383, 436, 469, 839, 844, 853, 871, 876, 976, 993, 997], "ζ = 1/6*": [-12, 8, 27, 30, 54, 58, 69, 92, 97, 126, 133, 149, 165, 175, 185, 192, 199, 226, 283, 290, 300, 309, 312, 316, 323, 335, 342, 345, 351, 357, 380, 386, 435, 468, 839, 844, 854, 870, 876, 976, 993, 997], "ζ = 1/4": [-11, 13, 34, 39, 58, 63, 70, 89, 97, 124, 128, 147, 166, 172, 186, 195, 202, 226, 280, 291, 300, 308, 311, 317, 324, 335, 342, 344, 349, 356, 381, 390, 435, 466, 839, 843, 854, 870, 877, 976, 993, 997], "ζ = 1/2": [1, 23, 38, 43, 70, 70, 81, 92, 95, 102, 129, 140, 168, 168, 187, 199, 204, 228, 276, 297, 302, 306, 306, 318, 327, 335, 338, 341, 346, 356, 382, 398, 435, 463, 839, 842, 855, 869, 878, 977, 992, 997]}}, "density_of_states": {"bin_width_cm-1": 100, "percent_of_modes": [16, 22, 15, 22, 6, 0, 0, 0, 10, 9, 0], "percent_imaginary": 0.1}, "mean_frequency_cm-1": null, "zero_point_energy_meV_per_atom": null, "vibrational_entropy_J_per_K_mol_atoms": null, "isochoric_heat_capacity_J_per_K_mol_atoms": null}, "ground_state": {"method": "r²SCAN", "program": "our DFT code", "energy_above_hull_meV_per_atom": 11, "magnetic_order": "none"}, "notes_on_the_results": {"notes": ["The force constants are from frozen waves at 6 distinct wavevectors, on a superlattice that is at least 11 Å across. One more wave was calculated, where the interpolation was imaginary. One further wave was calculated apart, and the interpolation doesn't use it.", "It isn't settled whether any mode is imaginary. The lowest calculated mode is 11i cm⁻¹ at q = (0, 0, 1/4). That mode's stiffness is within the calculation's noise of zero. It has 38% of its kinetic energy on O, 31% on Mo and 29% on In, and moves the atoms mostly along b. O moves furthest.", "The sums over the modes don't count as values, since they need every mode to be real, which is in doubt. With every imaginary mode taken as a real one of the same size, the sums over the zone give a mean frequency of 357 cm⁻¹, a zero-point energy of 66.5 meV per atom, and at 298 K an entropy of 23.8 and a heat capacity of 19.1 J/(K·mol of atoms). The lowest gap in the spectrum runs from 470 to 825 cm⁻¹.", "The dispersion's lines are in the reciprocal axes of the conventional cell, and run from Γ up to the wave that doubles the primitive cell. A point with * is interpolated, which is least sure for the lowest branches, and can make a real mode imaginary. At ζ = 0 the longitudinal modes have their shift for that direction. A mode with * that lies below the lowest calculated one may be the interpolation's own error. Here the interpolation may well make the lowest modes too soft."]}, "run_times": {"this_property": ["Our DFT code, r²SCAN single point, 29 runs (14 atoms): from 10 s (60 k-points) to 27 s (4×4×4 k-mesh) on 4 vCPUs (AMD EPYC), summing to 9.9 min.", "Our DFT code, r²SCAN single point, 107 runs: from 7 s (28 atoms, 32 k-points) to 50 s (84 atoms, 12 k-points) on 16 vCPUs, summing to 29 min.", "Our DFT code, r²SCAN DFPT permittivity and Born charges with their ground state (14 atoms, 45 k-points, further k-points of its own for the field's response): 12 s on 16 vCPUs (AMD EPYC).", "phonopy, phonon spectrum and thermal properties from given force constants (14 atoms): 7 s on 4 vCPUs (AMD EPYC).", "phonopy, phonon density of states from given force constants (14 atoms): 4 s on 4 vCPUs (AMD EPYC).", "phonopy, phonon dispersion from given force constants (14 atoms): 1 s on 4 vCPUs (AMD EPYC).", "Together these used 8.4 vCPU-hours."]}}